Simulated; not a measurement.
{"property": "migration barrier of a dopant or an impurity", "host": "WS2", "host_structure": "bulk 2H", "guest": "V", "defect": "interstitial V", "charge": 2, "unpaired_electrons": 3, "choice_of_charge": "A rough first look in r²SCAN tried the charges +4, +3, +2, +1 and 0, and set aside +4 and +3, for which it had no lowest form that held its carriers. This one was taken as the lowest of the rest over part of the gap. It needn't be the stable one at a given Fermi level.", "definition": "The highest point of the lowest path that was found on which the guest can travel without end in at least one direction, counted from the defect's lowest form (a form is a relaxed local minimum), at a fixed charge and spin. As for diffusion in equilibrium, the path needn't pass through that form, though a guest that starts there has to get out of it first. The guest may take a host atom's site while that atom stays beside it (within 3.3 Å for the lowest form, unless the path has a lower one, and about 4.7 Å on the way, or 0.3 Å more in the larger cell). It leaves out the energy to form the defect, and any trapping at others.", "method": "Plane-wave PAW DFT in our DFT code, on the host's measured lattice (Schutte et al., 1987, doi:10.1016/0022-4596(87)90057-0), with the supercell fixed and all atoms free, but for one far atom in each layer, whose two coordinates along the layer were fixed to keep the layers in register. Forms were relaxed from many starts and joined by climbing-image elastic bands, in r²SCAN at 420 eV, in 72 sites with one mean-value k-point. The search then went on from its low forms and hops in 192 sites with one mean-value k-point. In all it took 132 relaxations and 73 bands in r²SCAN. r²SCAN's barrier is from single points on the deciding structures, at 520 eV with 2×2×2 k-points. HSE06's adds to each of those the change from r²SCAN to HSE06 in the 72-site cell, where both relaxed the forms and the bands. HSE06 had no search of its own. The number of unpaired electrons was held, and a path on which it changes could be lower. A charged cell has a uniform background, and no correction, which would nearly cancel in a barrier. There is no zero-point, thermal, spin–orbit or added dispersion term.", "known_errors": "Against measured barriers of interstitials, r²SCAN missed 13 in covalent semiconductors, mostly silicon, by 0.11 eV on average (at worst 0.75 too low); 5 of H, Li and He in TiO₂, SnO₂ and In₂O₃ by 0.42 eV on average (at worst 1.15 too low); and 10 loosely measured ones, most in nitrides, by 0.43 eV on average (at worst 1.15 too low). HSE06 did about as well. None was of a halogen or in HfO₂, ZrO₂ or Al₂O₃, and a measured barrier can include trapping or be along a harder direction. The search can miss a lower form or path. A second one, with other random starts and twice the effort, moved 3 of 97 barriers by over 0.1 eV. VASP, on the same structures, came within 0.02 eV of 18 r²SCAN barriers of closed-shell defects in hosts with a gap, on average, and 0.11 at worst.", "doubts": ["Some of these results are doubtful; see the notes after them."], "migration_barrier_eV": {"r2SCAN": 1.35, "HSE06": 1.37}, "r2SCAN_barrier_is_for_travel": "within the (0 0 1) plane", "directions": {"about": "These are r²SCAN's as relaxed, and those by extent count from form A. Directions and planes are in the conventional cell, and stand for their equivalents, which together may span more dimensions than one path does. All but the lowest had a lighter search, and so are upper bounds.", "r2SCAN_barriers_by_extent_of_travel_eV": {"within the (0 0 1) plane": 1.35}}, "path": {"about": "Structures and energies here are r²SCAN's as relaxed, before the final single points, and energies count from form A. A letter stands for all of a form's copies by symmetry, and a hop may be taken either way. Up to five of the lowest forms are listed, with those on the path. Other atoms than those named may lie well off their sites.", "forms": {"A": {"r2SCAN_energy_eV": 0.0, "is": "V between the sites. Nearest to the guest are 6 S at 2.43 Å."}, "B": {"r2SCAN_energy_eV": 1.26, "is": "V between the sites. Nearest to the guest are 4 S at 2.22 to 2.34 Å."}, "C": {"r2SCAN_energy_eV": 6.1, "is": "V between the sites. Nearest to the guest are 3 W at 2.27 Å and 6 S at 2.36 to 2.37 Å."}, "D": {"r2SCAN_energy_eV": 7.17, "is": "V 0.7 Å from a site of W, with a displaced W atom 2.3 Å from it. Nearest to the guest are 2 S at 2.16 to 2.22 Å, 1 W at 2.26 Å, 1 S at 2.46 Å and 1 W at 2.61 Å."}}, "hops": [{"hop": 1, "between": ["B", "B"], "largest_moves": "V by 1.9 Å", "r2SCAN_energies_along_it_eV": [1.29, 1.27, 1.28, 1.35, 1.29, 1.28], "is_the_highest": true, "its_moments_or_occupations_change_on_the_way": true}], "a_sequence_of_hops_that_repeats": [1], "at_the_highest_saddle": "Nearest to the guest are 2 S at 2.20 Å and 4 S at 2.72 Å.", "r2SCAN_top_of_the_lowest_path_found_that_passes_through_A_as_relaxed_eV": 1.45}, "other_spins_with_energies_over_this_lowest_form": [{"unpaired_electrons": 1, "lowest_form_eV": {"r2SCAN_in_the_smaller_cell": 0.86}, "top_of_its_path_eV": {"r2SCAN_in_the_smaller_cell": 2.08}}], "r2SCAN_as_relaxed_by_sites_in_the_supercell_eV": {"72": 1.5, "192": 1.35, "72, for the larger cell's form and saddle": 1.5}, "structures": {"about": "The cells are the host's measured ones. The atoms are those within 4.5 Å of the guest, in Å from it, as r²SCAN relaxed them. The saddle needn't lie beside the lowest form.", "space_group": "P6_3/mmc (194)", "conventional_cell_ang": [[3.153, 0.0, 0.0], [-1.577, 2.731, 0.0], [0.0, 0.0, 12.323]], "supercell_ang": [[12.612, 0.0, 0.0], [-6.306, 10.922, 0.0], [0.0, 0.0, 24.646]], "lowest_form": ["V 0.00 0.00 0.00", "S 0.01 -1.82 -1.60", "S -1.58 -0.91 1.60", "S -1.57 0.91 -1.61", "S 1.58 -0.91 1.60", "S 0.00 1.83 1.60", "S 1.58 0.91 -1.60", "W 0.00 -1.83 3.16", "W -1.59 0.92 3.16", "W -1.59 -0.92 -3.16", "W 0.00 1.84 -3.16", "W 1.59 0.92 3.16", "W 1.60 -0.92 -3.16", "S -3.14 -1.81 -1.56", "S 0.00 -3.63 1.56", "S -3.15 1.82 1.56", "S 0.00 3.64 -1.56", "S 3.15 1.82 1.56", "S 3.15 -1.82 -1.56"], "highest_saddle": ["V 0.00 0.00 0.00", "S -1.05 -0.61 -1.84", "S 1.05 0.61 1.84", "S 0.62 2.15 -1.53", "S 2.18 -0.54 -1.53", "S -2.18 0.54 1.54", "S -0.62 -2.16 1.54", "W 0.65 0.37 -3.19", "W -0.65 -0.38 3.19", "S -2.48 2.20 -1.61", "S -0.66 3.25 1.61", "S 0.66 -3.25 -1.61", "S 2.48 -2.20 1.61", "W -2.54 0.43 -3.26", "W 0.90 2.41 3.26", "W -0.90 -2.42 -3.26", "W 2.54 -0.43 3.26", "S 2.45 3.25 1.63", "S -4.04 -0.50 -1.63", "S 4.04 0.50 1.63", "S -2.45 -3.25 -1.62"]}, "notes_on_the_results": {"doubts": ["r²SCAN's barrier changed by -0.15 eV from the smaller supercell to the larger, so it may not be converged in the cell's size. The larger has twice as many layers but is only 15% wider, so the guest is hardly more dilute along them."]}, "warnings_in_any_run_including_those_set_aside": {"cutoff_below_recommended": "The cutoff of 420 eV is below the recommended 500 eV.", "changed_orbitals": "An atom's p, d or f electrons moved to other orbitals or atoms between two SCF runs.", "changed_spin": "The magnetic moment of an atom or the cell changed by 0.2 Bohr magnetons between two SCF runs.", "lost_moment": "At image 1: An atom or the cell lost its initial magnetic moment.", "neb_electronic_states": "The barrier may be based on energies from two different electronic states.", "neb_end_point": "The last end point has a residual force of 0.48 eV/Å, so the barrier from this end point is underestimated.", "unstable_start": "The SCF energy dropped by 0.382 eV from the starting state, which is more than expected.", "barrier_in_doubt": "The path is highest at an end point, so it has no barrier, to the accuracy of force_tolerance."}, "run_times": ["a first look at one charge, with several r²SCAN relaxations side by side, in our DFT code (73 atoms): 787 s on 16 vCPUs (AMD EPYC).", "a stretch of the search, which is many r²SCAN relaxations and elastic bands, in our DFT code, 6 runs (73 atoms): 4,015 to 8,076 s each on 16 vCPUs (AMD EPYC, Intel Xeon).", "r²SCAN single point, in our DFT code, 6 runs (73 atoms): 23 to 62 s each on 16 vCPUs (AMD EPYC, Intel Xeon).", "a stretch of the search, which is many r²SCAN relaxations and elastic bands, in our DFT code (193 atoms): 5,171 s on 32 vCPUs (AMD EPYC).", "r²SCAN single point, at the higher cutoff and on the finer mesh, in our DFT code, 3 runs (193 atoms): 517 to 617 s each on 16 vCPUs (AMD EPYC).", "relaxations in r²SCAN and then in HSE06, in our DFT code (73 atoms): 171 s on 16 vCPUs (AMD EPYC).", "elastic bands in r²SCAN and then in HSE06, with their ends' relaxations, in our DFT code, 2 runs (73 atoms): 1,467 to 2,172 s each on 16 vCPUs (AMD EPYC).", "HSE06 single point, in our DFT code (73 atoms): 164 s on 16 vCPUs (AMD EPYC)."]}